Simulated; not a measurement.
{"formula": "Li5In4", "space_group": "P-3m1", "property": "orbital make-up of the electronic states", "method": {"name": "r²SCAN, with Löwdin's projections of the states", "program": "our DFT code", "known_error": "In our tests on 61 crystals, our DFT code and VASP agreed within 0.05 eV on a centre and 1 point on a share nine times in ten, but another choice of orbitals often changes a share by 10 to 60% of itself, and typically moves a centre by 0.1 eV, or by 0.3 for an early metal's d and 0.7 for a metal's p."}, "notes": ["Our DFT code projects the states on free atoms' orbitals, made orthogonal by Löwdin's method, and our own script averages over energy, so counts and shares are approximate.", "A shell's centre is the mean energy of the middle 80% of its filled states, over all its element's atoms, and its marks are the means around their 10% and 90% points. Its count includes its share of the bonds, so a formally empty shell has one too.", "Energies are from the Fermi level, and states are counted down to −17 eV. A shell may have gaps between its marks, so its centre is a mean and needn't be a level. Weight in a distant band can pull a mark far out, and the centre too.", "Densities of states are of both spins, and are converged to about 5%, except beside narrow peaks and in dips. Those at the Fermi level are averaged over about 0.1 eV, so beside a steep edge they take in its tail.", "The rest of the states lies in shells that aren't named, such as most elements' outer s, or in no orbital, as between the atoms. Most metals' empty p shells aren't projected on, so their neighbours' counts and shares take in part of that weight.", "These states are calculated without spin–orbit coupling, which would split In 5p."], "values": {"filled_shells": {"In 5s": {"electrons_per_atom": 1.2, "centre_eV": -5.93, "lower_mark_eV": -8.2, "upper_mark_eV": -2.3}, "In 5p": {"electrons_per_atom": 2.6, "centre_eV": -2.56, "lower_mark_eV": -6.2, "upper_mark_eV": -0.7}}, "states_at_the_fermi_level_per_eV_per_atom": 0.15, "mean_states_per_eV_per_atom_in_ranges_from_the_fermi_level": {"−1.5 to 0 eV": 0.27, "−0.3 to 0 eV": 0.18, "0 to 0.3 eV": 0.14, "0 to 1.5 eV": 0.2}, "shares_at_the_fermi_level_percent": {"In 5p": 82, "In 5s": 9, "the rest": 9}, "states_at_the_fermi_level_per_eV_per_atom_of_its_element": {"In 5s": 0.032, "In 5p": 0.28}}, "structure": {"cell": {"a": 4.765, "c": 8.831}, "sites": [["Li", "1a", 0, 0, 0], ["Li", "2d", "1/3", "2/3", 0.1202], ["Li", "2d", "1/3", "2/3", 0.4514], ["In", "2c", 0, 0, 0.3321], ["In", "2d", "1/3", "2/3", 0.7915]], "relaxed_in": "r²SCAN", "starting_structure": "a calculated one from the Materials Project"}, "ground_state": {"method": "r²SCAN", "program": "our DFT code", "energy_above_hull_meV_per_atom": 0, "magnetic_order": "none"}, "notes_on_the_results": {"notes": ["Within 1.5 eV of the Fermi level the density of states, per eV and atom and averaged over about 0.1 eV, is highest (0.51) at the upper end of that range. Within 1.5 eV of the Fermi level it is lowest (0.083) at +0.70 eV."]}, "run_times": {"this_property": ["Our DFT code, r²SCAN single point with density of states (9 atoms, 324 k-points, 2,048-point k-mesh for the density of states): 10 s on 16 vCPUs (AMD EPYC)."]}}